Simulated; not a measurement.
{"formula": "Sc4CoRu2In", "space_group": "R-3m", "property": "plasma frequency and Fermi velocity", "method": {"name": "r²SCAN", "program": "The DFT code and BoltzTraP2 26.3.1", "known_error": "In our tests on 28 metals, its plasma frequencies missed the measured ones by 13% in the median and were mostly too high, most of all in the magnets Fe and FeSn, at 1.7 and 2.6 times the measured."}, "notes": ["BoltzTraP2 interpolated the bands from 12958 irreducible k-points. The sums over the Fermi surface are at 300 K, without spin–orbit coupling, averaged over magnetic domains. The plasma frequency is Drude's, unscreened. All electrons are taken to have one mean free path λ, which isn't calculated. Correlations that make electrons heavier are left out.", "These are the figures of the magnetic order that is given, and can change much with that order.", "The remaining notes are on the crystal's structure and ground state.", "r²SCAN puts the magnetic metals Cr, Fe and Co too low in energy beside many of their compounds, so one that has been made can seem unstable, most of all where that element is among its competing phases.", "A non-collinear magnetic order, of which none was calculated, may be lower.", "r²SCAN can give a metal moments that are too large, or that the real one lacks, and can choose the wrong order."], "caution": "The crystal's structure or ground state is in some doubt; see the notes after the results.", "values": {"plasma_frequency_eV": 2.25, "rms_fermi_velocity_1e5_m_per_s": 2.61, "resistivity_times_mean_free_path_1e-16_ohm_m2": 27.8, "lowest_plasma_frequency_eV": 1.97, "highest_plasma_frequency_eV": 2.37, "resistivity_times_mean_free_path_along_best_axis_1e-16_ohm_m2": 25.2, "resistivity_times_mean_free_path_along_worst_axis_1e-16_ohm_m2": 35.3}, "structure": {"cell": {"a": 4.623, "c": 22.723}, "sites": [["Sc", "6c", 0, 0, 0.1165], ["Sc", "6c", 0, 0, 0.369], ["Co", "3a", 0, 0, 0], ["Ru", "6c", 0, 0, 0.249], ["In", "3b", 0, 0, 0.5]], "relaxed_in": "r²SCAN", "starting_structure": "a calculated one from the Alexandria database"}, "ground_state": {"method": "r²SCAN", "program": "dft", "energy_above_hull_meV_per_atom": 65, "magnetic_order": "antiferromagnetic"}, "notes_on_the_results": {"notes": ["The plasma frequency is 2.37 eV in the ab plane and 1.97 along c, with a root mean square of 2.25. On their own k-mesh, these sums have 0.50 states per eV and atom at the Fermi level.", "The resistivity times λ is 25.2 × 10⁻¹⁶ Ω m² in the ab plane and 35.3 along c, with a harmonic mean of 27.8.", "The remaining notes are on the crystal's structure and ground state.", "In its magnetic order, a distortion strains the crystal by up to 0.6%, which is averaged out in the structure that is given."]}, "run_times": {"this_property": ["r²SCAN single point with band energies, 47 runs (16 atoms, 392 k-points, spin-polarised): from 32 s (bands at 80 k-points) to 4.2 min (bands at 320 k-points) on 16 vCPUs, summing to 80 min.", "BoltzTraP2, band interpolation and Boltzmann transport, 4 runs (16 atoms, 14 bands): from 3 s (80 irreducible k-points) to 10 s (1,429 irreducible k-points) on 4 vCPUs (AMD EPYC), summing to 21 s.", "BoltzTraP2, band interpolation and Boltzmann transport, 2 runs (16 atoms, 14 bands): 68 s (4,122 irreducible k-points) and 7.5 min (12,958 irreducible k-points) on 32 vCPUs.", "Together these used 26 vCPU-hours."]}}